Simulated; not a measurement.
{"formula": "CuSeF", "space_group": "P2/m", "property": "orbital make-up of the electronic states", "method": {"name": "r²SCAN, with Löwdin's projections of the states", "program": "our DFT code", "known_error": "In our tests on 61 crystals, our DFT code and VASP agreed within 0.05 eV on a centre and 1 point on a share nine times in ten, but another choice of orbitals often changes a share by 10 to 60% of itself, and typically moves a centre by 0.1 eV, or by 0.3 for an early metal's d and 0.7 for a metal's p."}, "notes": ["Our DFT code projects the states on free atoms' orbitals, made orthogonal by Löwdin's method, and our own script averages over energy, so counts and shares are approximate.", "A shell's centre is the mean energy of the middle 80% of its filled states, over all its element's atoms, and its marks are the means around their 10% and 90% points. Its count includes its share of the bonds, so a formally empty shell has one too.", "What a shell has below the lowest energy that is counted, as in the 2s bands of N, O and F, is left out, so its count can be short.", "Energies are from the Fermi level, and states are counted down to −12 eV. A shell may have gaps between its marks, so its centre is a mean and needn't be a level. Weight in a distant band can pull a mark far out, and the centre too.", "Densities of states are of both spins, and are converged to about 5%, except beside narrow peaks and in dips. Those at the Fermi level are averaged over about 0.1 eV, so beside a steep edge they take in its tail.", "The rest of the states lies in shells that aren't named, such as most elements' outer s, or in no orbital, as between the atoms. Most metals' empty p shells aren't projected on, so their neighbours' counts and shares take in part of that weight.", "These states are calculated without spin–orbit coupling, which would split Se 4p.", "The remaining notes are on the crystal's structure and ground state.", "Without a U, r²SCAN can turn an insulating oxide or halide with moments into a metal."], "caution": "The crystal's structure or ground state is in some doubt; see the notes after the results.", "structure": {"cell": {"a": 4.981, "b": 3.397, "c": 5.677, "beta": 104.9}, "sites": [["Cu", "1a", 0, 0, 0], ["Cu", "1h", 0.5, 0.5, 0.5], ["Se", "2m", 0.2024, 0, 0.6503], ["F", "2n", 0.2501, 0.5, 0.1606]], "relaxed_in": "r²SCAN", "starting_structure": "a calculated one from the Open Quantum Materials Database"}, "values": {"filled_shells": {"Cu 3d": {"electrons_per_atom": 9.5, "centre_eV": -2.01, "lower_mark_eV": -4.2, "upper_mark_eV": -0.7}, "Se 4p": {"electrons_per_atom": 4.1, "centre_eV": -3.82, "lower_mark_eV": -6.2, "upper_mark_eV": -0.9}, "F 2p": {"electrons_per_atom": 5.7, "centre_eV": -5.04, "lower_mark_eV": -6.5, "upper_mark_eV": -2.5}}, "states_at_the_fermi_level_per_eV_per_atom": 0.41, "mean_states_per_eV_per_atom_in_ranges_from_the_fermi_level": {"−1.5 to 0 eV": 0.91, "−0.3 to 0 eV": 0.58, "0 to 0.3 eV": 0.34, "0 to 1.5 eV": 0.22}, "shares_at_the_fermi_level_percent": {"Cu 3d": 49, "Se 4p": 35, "F 2p": 12, "the rest": 4}, "states_at_the_fermi_level_per_eV_per_atom_of_its_element": {"Cu 3d": 0.61, "Se 4p": 0.44, "F 2p": 0.15}}, "ground_state": {"method": "r²SCAN", "program": "our DFT code", "energy_above_hull_meV_per_atom": 91, "magnetic_order": "antiferromagnetic", "kind_of_order_is_decided_in_this_method": false}, "notes_on_the_results": {"notes": ["Within 1.5 eV of the Fermi level the density of states, per eV and atom and averaged over about 0.1 eV, is highest (1.41) at −1.45 eV. It stays above half of that from −2.38 to −0.73 eV, which reaches beyond those 1.5 eV. Within 1.5 eV of the Fermi level it is lowest (0.062) at +1.30 eV.", "The remaining notes are on the crystal's structure and ground state.", "Another structure of this formula, one from Alexandria in space group C2/m, lies 13 meV per atom below the crystal.", "The magnetic order is undecided, since the lowest states are too close to rank with confidence. DFT often gives a metal weak moments that the real one lacks, so this one's may not be real."]}, "run_times": {"this_property": ["Our DFT code, r²SCAN single point with density of states (12 atoms, 288 k-points, 2,016-point k-mesh for the density of states, spin-polarised): 2.4 min on 16 vCPUs (AMD EPYC)."]}}